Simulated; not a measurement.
{"property": "binding of a point defect to a dislocation", "host": "Si", "host_structure": "diamond-cubic", "dislocation": "30° Shockley partial", "burgers_vector": "1/6⟨112⟩, 2.22 Å long", "line": "⟨110⟩", "glide_plane": "{111}", "form": "glide set, with its core atoms paired along the line", "defect": "interstitial Al", "series": ["Interstitials at the 30° Shockley partial in Si, by defect", "Interstitial Al at the dislocations of Si, by dislocation", "Interstitial Al at the 30° Shockley partial in diamond-cubic elements, by host"], "definition": "The defect's energy in the perfect crystal less that at its best place found at the core, each over the same cell without it, so that a positive value means attraction. The defect is defined by the atoms added and removed, and may take any shape. The main value has the Fermi level at the middle of each method's own gap, and on each side the charge that HSE06 makes stable there, among those found. The cores' own bands keep their filling.", "cell": "A periodic cell of 576 atoms, 15.4 Å long along the line, has two straight dislocations of opposite sign, joined by a ribbon of intrinsic stacking fault. Each lies 18 Å from the nearest other, and the cell was strained to cancel its mean stress, except along the line. One dislocation takes the defect.", "method": "Plane-wave PAW DFT in our DFT code, at 0 K, with no vibrations or spin–orbit coupling. Every run has a cutoff of 330 eV (the middle of its fade, and below the program's default for many elements) and Gaussian smearing of 0.01 eV. r²SCAN relaxed the structures, at its own lattice. The values in HSE06 and a dielectric-dependent r²SCAN hybrid (8.5% exact exchange, which is 1/ε∞ in r²SCAN) are single points on those. Each supercell's energy follows our DFT code's search for lower electronic states, magnetic ones included. The reference is a perfect supercell of 576 atoms with the same length along the line. Forces are under 0.02 eV/Å, at the k-point (¼, ¼, ¼). Charged cells have Kumagai and Oba's correction, with r²SCAN's static permittivity (a mean of 11.7), and the two cells are aligned by the potential at the atoms farthest from the cores. A charge counts only where our own test finds its carriers bound to the defect, and not spread through the cell or along a core. A carrier that only a hybrid's own relaxation would trap is missed.", "search": "At the core the learned potential PET-MAD made 96 relaxations, from unlike hollows and other places and from random leaps. At each charge of the main search another learned potential relaxed 76 starts. In 64 more in all, the interstitial had changed places with a near atom. DFT relaxed 10 structures: the lowest of those, and at other charges its own lowest. The perfect crystal was searched likewise, with 13 in DFT.", "known_errors": "This kind of calculation missed its small check against measurements. In Si, r²SCAN binds neutral O 44% and neutral B 90% more strongly than measured, and neutral Au 53% more weakly, though measurements average over sites. A weaker check of sites, mostly against images of nitride alloys, passed with 9 of 10: in eight cases in GaN, AlN and diamond (four from one experiment) r²SCAN puts the solute on the observed side of the core, as its size alone would, and in GaN it picks the dislocation that gathers more Al, but not the one that gathers more Mg. Binding energies in other hosts, and the charge levels, are unchecked. In 15 repeats, a cell with 1.8 times the atoms changed r²SCAN's binding by 0.025 eV (3%) on average, and by up to 0.08 eV (20%) for a charged dopant in GaAs. In 5, a longer line changed it by 0.016 eV (1%) on average. In 29 random cases, two searches from different seeds, one twice as wide and neither with exchanges of atoms, gave main values within 0.05 eV in 25. For a vacancy and an interstitial in SiC they differed by 0.6 and 0.7 eV (19 and 66%). In 6 cases the energy at some charge differed by over 0.1 eV, so the other charges and the levels are less sure. On 67 bindings in 14 semiconductors, r²SCAN in VASP differed by 0.024 eV (2%) on average, and at most by 0.18 eV (43%), for Cu in InP. That leaves out five in which VASP ended in another spin state, and those in which it gave no value. In 58 tests of r²SCAN, PBEsol and RPBE on small cells, these settings gave forces within 0.5% of those at 600 eV with the default cores.", "charge": {"at_the_core": 1, "in_the_perfect_crystal": 1}, "binding_energy_eV": {"r²SCAN": 1.16, "HSE06": 1.32, "dielectric-dependent r²SCAN hybrid": 1.22}, "agreement": "All find attraction. They span 0.16 eV, or 13% of their mean size.", "by_charge": {"+3": {"r²SCAN at the core": "leaves holes in a band", "r²SCAN in the perfect crystal": "leaves holes in a band"}, "+2": {"r²SCAN at the core": "not calculated", "r²SCAN in the perfect crystal": "10 Si at 2.48–2.77 Å, 1.0 μB"}, "+1": {"r²SCAN at the core": "9 Si at 2.64–3.20 Å, 0.0 μB", "r²SCAN in the perfect crystal": "10 Si at 2.48–2.77 Å, 0.0 μB", "binding_eV": {"r²SCAN": 1.16, "HSE06": 1.32}}, "0": {"r²SCAN at the core": "10 Si at 2.71–3.26 Å, 1.0 μB", "r²SCAN in the perfect crystal": "7 Si at 2.37–2.84 Å, 1.0 μB, and metastable, as freeing carriers to a band gains 0.63 eV"}, "−1": {"r²SCAN at the core": "not calculated", "r²SCAN in the perfect crystal": "7 Si at 2.39–2.76 Å, 0.0 μB, and metastable, as freeing carriers to a band gains 0.60 eV"}}, "charge_levels": {"about": "Transitions between the charges that count, in eV above the perfect crystal's valence edge, so with no shallow, hydrogen-like ones. HSE06 has only the charges that r²SCAN makes stable in or near its gap, at the core or in the crystal. The core's are given only within the window in which the clean core stays neutral, as judged by the clean array's bands and by opening a bond to trap two carriers.", "r²SCAN": {"crystal's_gap": 0.77, "in_the_perfect_crystal": "none found", "window": [0.14, 0.73], "at_the_core": {"+1/0": 0.6}, "binding_eV_with_the_Fermi_level_at_the_window's_ends": [1.16, 1.29]}, "HSE06": {"crystal's_gap": 1.15, "in_the_perfect_crystal": {"+2/+1": 0.22}, "window": [0.16, 1.11], "at_the_core": {"+1/0": 0.92}, "binding_eV_with_the_Fermi_level_at_the_window's_ends": [1.26, 1.51]}}, "by_place": {"about": "r²SCAN's binding at each unlike place that it relaxed, with the charge +1 there and in the perfect crystal.", "columns": ["x from the core's middle (Å)", "y", "the clean site's volume (% over the crystal's)", "nearest atoms", "binding (eV)"], "rows": [[0.3, -0.6, 4.4, "9 Si at 2.64–3.20 Å", 1.16], [-0.1, -0.5, 5.4, "10 Si at 2.63–3.26 Å", 1.15], [-0.1, 0.9, 1.8, "5 Si at 2.39–2.72 Å", 0.89]]}, "structures_in_r²SCAN": {"about": "Of the main states. Atoms are given in Å from the guest, with z along the line, and at the core y normal to {111}. The crystal's nearest neighbours are 2.36 Å apart. An interstitial's clean site is the six nearest atoms of the clean cell. A Löwdin charge depends on its basis, and suits only a comparison of the two places.", "clean_core": {"period_ang": 7.7, "in_7.70_ang_of_line": {"rings_of_3_4_5_or_7_atoms": {"5": 3}, "atoms_without_their_four_usual_neighbours": {}}, "shortest_and_longest_bonds_ang": {"Si–Si": [2.31, 2.46]}, "least_and_greatest_bond_angle_deg": [90, 126]}, "at_the_core": {"ang_from_the_core's_middle": 0.6, "side": "away from the extra half-plane (stretched)", "clean_site's_Voronoi_volume_percent_over_the_crystal's": 4.4, "electron's_potential_energy_at_the_clean_site_over_the_far_atoms'_eV": -0.09, "nearest_atoms": "9 Si at 2.64–3.20 Å", "host_atoms_that_moved_over_0.3_bonds": 0, "Lowdin_charge_e": 0.26, "moment_added_to_the_cell_muB": 0.0, "charge_correction_eV": 0.06, "atoms": ["Al 0.00 0.00 0.00", "Si 1.76 0.38 1.93", "Si -2.19 0.40 -1.45", "Si 1.84 0.34 -2.05", "Si -0.21 1.39 -2.47", "Si 1.48 -1.98 1.43", "Si -1.98 -1.96 -0.97", "Si -0.80 -2.72 1.05", "Si 2.87 1.18 -0.04", "Si -0.21 1.36 2.89", "Si -2.27 0.37 2.51", "Si 1.50 -2.00 -2.44", "Si -3.30 1.17 0.52", "Si 2.62 -2.79 -0.50", "Si -0.78 -2.70 -2.82", "Si -1.99 -1.96 2.90", "Si -0.19 3.62 -1.74"]}, "in_the_perfect_crystal": {"nearest_atoms": "10 Si at 2.48–2.77 Å", "host_atoms_that_moved_over_0.3_bonds": 0, "Lowdin_charge_e": 0.24, "moment_added_to_the_cell_muB": 0.0, "charge_correction_eV": 0.07, "atoms": ["Al 0.00 0.00 0.00", "Si 1.17 -0.83 2.02", "Si 1.17 -0.83 -2.02", "Si -2.34 -0.83 0.00", "Si 0.00 2.48 0.00", "Si -2.25 1.59 0.00", "Si 1.13 1.59 1.95", "Si -1.13 -1.60 1.95", "Si -1.13 -1.60 -1.95", "Si 1.13 1.59 -1.95", "Si 2.26 -1.60 0.00"]}}, "run_times": ["r²SCAN relaxation of the host alone in the dipole's cell, with a search for lower electronic states, in our DFT code (576 atoms): 293 s on 32 vCPUs (AMD EPYC).", "a search of a defect's sites and shapes, with the learned potential PET-MAD, 2 runs (576 atoms): 338 to 800 s each on 16 vCPUs (AMD EPYC).", "r²SCAN relaxation of the defect in the dipole's cell, with a search for lower electronic states, in our DFT code, 10 runs (577 atoms): 454 to 1,384 s each on 32 vCPUs (AMD EPYC, Intel Xeon).", "relaxations with a learned potential, and not DFT, 13 runs (577 atoms): 6 to 23 s each on one shared H100.", "HSE06 single point of the defect in the dipole's cell, with a search for lower electronic states, in our DFT code, 2 runs (577 atoms): 41 to 49 s each on one H200.", "HSE06 single point of the host alone in the dipole's cell, with a search for lower electronic states, in our DFT code (576 atoms): 46 s on one H100.", "r²SCAN relaxation of carriers that the clean core traps, in the dipole's cell, with a search for lower electronic states, in our DFT code, 2 runs (576 atoms): 335 to 360 s each on 32 vCPUs (AMD EPYC).", "dielectric-dependent r²SCAN hybrid single point of the defect in the dipole's cell, with a search for lower electronic states, in our DFT code (577 atoms): 55 s on one H200.", "dielectric-dependent r²SCAN hybrid single point of the host alone in the dipole's cell, with a search for lower electronic states, in our DFT code (576 atoms): 57 s on one H200.", "r²SCAN relaxation of the host alone in the perfect supercell, with a search for lower electronic states, in our DFT code (576 atoms): 321 s on 32 vCPUs (AMD EPYC).", "r²SCAN relaxation of the defect in the perfect supercell, with a search for lower electronic states, in our DFT code, 13 runs (577 atoms): 308 to 3,006 s each on 32 vCPUs (AMD EPYC).", "HSE06 single point of the defect in the perfect supercell, with a search for lower electronic states, in our DFT code, 3 runs (577 atoms): 42 to 51 s each on one H200.", "HSE06 single point of the host alone in the perfect supercell, with a search for lower electronic states, in our DFT code (576 atoms): 47 s on one H100.", "dielectric-dependent r²SCAN hybrid single point of the defect in the perfect supercell, with a search for lower electronic states, in our DFT code (577 atoms): 55 s on one H200.", "dielectric-dependent r²SCAN hybrid single point of the host alone in the perfect supercell, with a search for lower electronic states, in our DFT code (576 atoms): 56 s on one H200."]}